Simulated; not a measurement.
{"formula": "ScCu2Zn9", "space_group": "P6/mmm", "property": "magnetic ground state among collinear orders", "method": {"name": "r²SCAN", "program": "dft", "known_error": "On metals with no moment on V to Ni or in an f shell in our tests, it told rightly whether a magnet has a net moment or is an antiferromagnet in 4 of 7, gave moments to 7 of 18 that have no magnetic order, and made weak magnets' moments several times too large. Its competing phases and elements may have used any of our builds. Put on one zero, their energies agreed within 0.13 meV per atom in nine of ten, but about one magnetic run in fifty ended in another state."}, "notes": ["The moments are spins alone, and a site's is that within a sphere whose radius is about 0.4 of its atom's shortest bond."], "caution": "Some of these results are doubtful; see the notes after them.", "values": {"magnetic_order": "ferromagnetic", "kind_of_order_is_decided_in_this_method": true, "net_moment_μB_per_formula_unit": 0.19, "magnetisation_T": 0.013, "site_moments_μB": {"Sc": 0.15}, "spin_polarisation_at_fermi_level_percent": -3, "list_of_orders": [{"order": "parallel spins", "energy_meV_per_magnetic_atom": 0}, {"order": "no moments", "energy_meV_per_magnetic_atom": 10.0}]}, "structure": {"cell": {"a": 8.355, "c": 2.849}, "sites": [["Sc", "1a", 0, 0, 0], ["Cu", "2c", "1/3", "2/3", 0], ["Zn", "3f", 0.5, 0, 0], ["Zn", "6m", 0.1818, 0.3636, 0.5]], "relaxed_in": "r²SCAN", "starting_structure": "a calculated one from the Alexandria database"}, "ground_state": {"method": "r²SCAN", "program": "dft", "energy_above_hull_meV_per_atom": 60}, "notes_on_the_results": {"notes": ["By their coarse meshes of k-points, the list's energies can be several meV off.", "The polarisation is averaged over about 0.1 eV, and is negative since it favours the minority spin.", "Another structure of this formula, one from Alexandria in space group I4_1/amd, lies 57 meV per atom below the crystal.", "DFT often gives a metal weak moments that the real one lacks, so this one's may not be real.", "This is the lowest state found from five collinear starts. The list's distances and energies, per Sc, are from rougher runs with fewer k-points, on the structure relaxed from parallel spins. With the full k-points, and relaxed only where that promised a gain, the best other state lies 5.7 meV per Sc higher."]}}